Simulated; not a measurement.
{"formula": "GaN", "space_group": "F-43m", "property": "point defect", "of": {"defect": "P on N's site"}, "method": {"name": "r²SCAN supercell at one k-point, searched from several starting structures in PBEsol, corrected for its size, and set against HSE06's band edges", "program": "VASP 6.6.1, with our DFT code for the band edges and the permittivity, and pydefect 0.10.1 for the correction", "known_error": "This sort of defect wasn't checked systematically, but donors' levels deeper than 0.1 eV were 0.4 eV from measured ones on average, and anion vacancies' 0.6 eV; formation energies were 0.5 eV off for Schottky and Frenkel pairs, nearly all in halides, and a like calculation of neutral oxygen vacancies was 0.8 eV off."}, "notes": ["N₂ is taken as no richer than at 1000 K and 1 bar, and all else is at 0 K.", "An electron that might trap itself beside it wasn't sought. Only the nearest neighbours are listed, so longer bonds may be left out. HSE06 often makes so wide a gap too narrow, by a few tenths of an eV or, in the widest, by over 2 eV, so levels may lie further from one edge or both than is given, and one just inside the true gap may be missed. The edges' error also passes into the formation energies of charged states, and of those with a shallow or localised carrier.", "The remaining notes are on the crystal's structure and ground state.", "The gap in r²SCAN is typically 20 to 30% too narrow, by our tests."], "caution": "Some of these results are doubtful; see the notes after them.", "structure": {"cell": {"a": 4.498}, "sites": [["Ga", "4a", 0, 0, 0], ["N", "4c", 0.25, 0.25, 0.25]], "relaxed_in": "r²SCAN", "starting_structure": "a calculated one from the Open Quantum Materials Database"}, "values": {"host_band_gap_eV": 3.0, "stable_charges": [1, 0], "transition_levels": [{"charges": "+1/0", "above_valence_band_eV": 0.67, "below_conduction_band_eV": 2.34}], "formation_energy_with_fermi_level_at_valence_band_top_eV": {"+1": 1.82, "0": 2.49}, "formation_energy_with_fermi_level_in_mid_gap_eV": 2.49, "growth_for_these_energies": {"favours_the_defect": "most", "chemical_potentials_from_elements_at_0_K_eV": {"P": -0.79, "N": -1.03}, "in_equilibrium_with": ["solid GaP from the Materials Project"]}, "unpaired_electrons": {"+1": 1, "0": 0}, "capture_of_a_carrier": {"charge_before": 1, "captures": "electron", "zero_phonon_line_eV": 2.34, "relaxation_energy_eV": 0.28, "mean_phonon_energy_meV": 61, "huang_rhys_factor": 4.6, "classical_barrier_to_nonradiative_capture_eV": 3.71, "emission_peak_if_radiative_eV": 2.05, "emission_width_at_300_K_eV": 0.34}}, "ground_state": {"method": "r²SCAN", "program": "our DFT code", "energy_above_hull_meV_per_atom": 7, "magnetic_order": "none"}, "repeats": [{"of": "the study of a defect", "report": ["With r²SCAN, our DFT code recomputed the charge states that are stable or nearly so, on VASP's structures, with its own PAW files and elemental energies. The conditions of growth, the permittivity and HSE06's shift of the band edges weren't recomputed. Our DFT code's orbitals weren't examined, so VASP's runs decide which states count, and which of them move with a band edge. VASP's values are in brackets. Counting from the valence-band top, it has (+1/0) at 0.67 eV (0.67 eV). The defect's formation energy in mid-gap is 2.43 eV (2.49 eV), and its emission peaks at 2.05 eV (2.05 eV). The band is 0.34 eV wide (0.34 eV) at 300 K, but that keeps the phonons' energy from VASP's forces. The light is that of the transition that was picked from VASP's levels, and its relaxation is 0.28 eV (0.28 eV).", "VASP finds no acceptor level, and the states that our DFT code repeated give none.", "The repeat doesn't remove any doubt that the notes give."], "run_times": {"this_calculation": ["Our DFT code, r²SCAN single point, 4 runs (54 atoms, 1 k-point): from 11 s to 21 s (spin-polarised, charged cell) on 4 vCPUs (AMD EPYC), summing to 58 s.", "pydefect, finite-size charge corrections, 2 runs: 2 s each on 4 vCPUs (Intel Xeon).", "Our DFT code, r²SCAN single point with band energies (2 atoms, 9×9×9 k-mesh, bands at 26 k-points): 4 s on 4 vCPUs (AMD EPYC).", "Together these used 4.4 vCPU-minutes."]}}], "notes_on_the_results": {"notes": ["Charges from +2 to −2 were calculated, in a supercell of 54 atoms whose images lie 9.5 Å apart. There, at one mean-value k-point, away from Γ, VASP relaxed 13 defect structures with PBEsol, and then, with r²SCAN, the best at each charge that the defect held. A relaxation stops, often at its first step in the second functional, once it is predicted to gain under 4 meV more in the first or 8 meV in the second, and that gain is counted. One that runs out of steps may have up to 50 meV left. The size correction (after Kumagai and Oba) uses a static permittivity of 9.9.", "Aligned by the mean electrostatic potential, HSE06's valence-band top lies 0.56 eV below r²SCAN's, and its conduction-band bottom 0.29 eV above r²SCAN's, whose gap is 2.15 eV with the supercell's settings. Unless it is said below, a deep level stays put while those edges move, so its depth changes by that edge's shift.", "At a charge of 0, it has 4 Ga at 2.16 Å, where N had 4 Ga at 1.95 Å. At a charge of +1, with one unpaired electron and 50% of the atoms' spin on one P and two N, it has 4 Ga at 2.17 to 2.21 Å, where N had 4 Ga at 1.95 Å.", "At a charge of +1 the defect can capture an electron from the conduction-band bottom, which frees 2.34 eV. The atoms then move, by 0.9 amu^½ Å in mass-weighted distance, and give 0.28 eV to phonons, so the emission peaks at 2.05 eV. Of that relaxation, 0.16 eV is the correction for the cell's size, mostly for the ions' polarisation beyond it. The motion and its forces are only those within the cell. By the forces that set off that motion, the phonons' mean energy is 61 meV, and so the Huang–Rhys factor is 4.6. That makes the band 0.31 eV wide at half its height in the cold, and 0.34 eV at 300 K. The two states' parabolas cross 3.7 eV up, which is the classical barrier to capture without light. Any error in HSE06's gap passes into these energies. Stiff modes rule the phonons' mean energy, so the Huang–Rhys factor is a lower bound. In our tests in GaN, this method's emission peaks were 0.15 to 0.9 eV too low.", "These numbers aren't settled, and are only for information. With the Fermi level at the valence-band top, the formation energy came out at 2.44 eV at a charge of +2.", "The remaining notes are on the crystal's structure and ground state.", "The crystal lies 7 meV per atom above another structure of this formula, one from the Materials Project in space group P6_3mc."]}, "run_times": {"this_property": ["Our DFT code, r²SCAN single point (2 atoms, 7×7×7 k-mesh): 3 s on 4 vCPUs (Intel Xeon 6975P-C).", "Our DFT code, HSE06 single point (2 atoms, 7×7×7 k-mesh): 2 s on 16 vCPUs (AMD EPYC).", "Our DFT code, r²SCAN single point with band energies (2 atoms, 9×9×9 k-mesh, bands at 4 k-points): 5 s on 4 vCPUs (AMD EPYC).", "Our DFT code, r²SCAN DFPT Γ-point phonons, permittivity and Born charges with their ground state (2 atoms, 9×9×9 k-mesh, 9×9×9 k-mesh for the density and further k-points of its own for the field's response): 14 s on 4 vCPUs (Intel Xeon Platinum 8124M).", "pydefect, finite-size charge corrections, 16 runs: 2 to 3 s each on 4 vCPUs (AMD EPYC), summing to 33 s.", "Its runs, timed or not, include those on the perfect crystal, and any on an element, but not those behind its hull of competing phases."]}}